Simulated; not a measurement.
{"formula": "ZnCr2Se4", "space_group": "Fd-3m", "property": "the gap and the moments in a hybrid functional", "method": {"name": "a hybrid functional, starting from the crystal as relaxed in r²SCAN", "program": "dft", "settings": {"hybrid": "r2SCANh"}, "run_in": "r²SCANh", "as_run": ["The DFT code calculated the crystal as relaxed in r²SCAN, with no atom moved and in its magnetic order, in r²SCANh, which has 10% exact exchange at every range, with the rest of exchange and correlation from r²SCAN."], "in_general": "Bands and any moments are made self-consistent in the hybrid from the ground state's magnetic order, with atoms held and without spin–orbit coupling. The less a crystal screens, the more exact exchange it needs. In our tests against 125 nonmagnetic solids' measured gaps, HSE06 was mostly nearer where PBE0 gave under 5 eV, which averaged 0.5 too wide. PBE0 was nearer above. Beyond 6.5 eV both fell short. The DFT code gives the levels and the moments, and our own scripts find the band edges among them."}, "notes": ["The DFT code calculated the crystal as relaxed in r²SCAN, with no atom moved and in its magnetic order, in r²SCANh, which has 10% exact exchange at every range, with the rest of exchange and correlation from r²SCAN."], "structure": {"origin_choice": 2, "cell": {"a": 10.536}, "sites": [["Zn", "8a", 0.125, 0.125, 0.125], ["Cr", "16d", 0.5, 0.5, 0.5], ["Se", "32e", 0.2594, 0.2594, 0.2594]], "relaxed_in": "r²SCAN", "starting_structure": "a calculated one from the Materials Project"}, "values": {"band_gap_by_r²SCANh_in_eV": 1.28}, "notes_on_the_results": {"notes": ["Band gap (r²SCANh): 1.28 eV, from the top of the valence bands at Γ in the majority spin to the bottom of the conduction bands at Γ in the other. The least direct gap within one spin is 1.42 eV, at Γ. r²SCAN's own gap is 0.68 eV, and its least direct gap within one spin is 0.77 eV.", "Moments in r²SCANh: Cr 2.97 (2.92 before) μB, with a net moment of 6.00 μB per formula unit."]}, "run_times": {"this_calculation": ["r²SCANh single point (14 atoms, 3×3×3 k-mesh, spin-polarised): 29 s on 16 vCPUs (AMD EPYC).", "r²SCANh single point with band energies (14 atoms, 3×3×3 k-mesh, bands at 5 k-points, spin-polarised): 72 s on 16 vCPUs (AMD EPYC).", "Together these used 27 vCPU-minutes."]}}